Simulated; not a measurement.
{"formula": "AgBi", "space_group": "P6_3/mmc", "property": "Bader charges", "method": {"name": "r²SCAN+rVV10, with Bader's analysis of the density", "program": "our DFT code", "known_error": "In our tests on over 100 crystals, our DFT code's and VASP's mean charges of an element differed by 0.01 e in the median, and by about 0.3 e at most, in perchlorates, where our DFT code's match a calculation with all the electrons."}, "notes": ["A Bader charge is not an oxidation state: in a salt it's usually smaller, and in an alloy it also counts how the atoms share the space.", "Our own script averages the atoms' charges, and gives any maximum of the density on a bond between two like atoms of a non-metal or metalloid to those atoms.", "Electrons between the atoms, as in an electride, count as an atom's unless the density has a maximum there.", "The values leave out spin–orbit coupling."], "values": {"mean_charges_e": {"Ag": -0.17, "Bi": 0.17}, "mean_basin_volumes_Å3": {"Ag": 20.4, "Bi": 29.9}}, "structure": {"cell": {"a": 4.557, "c": 5.592}, "sites": [["Ag", "2a", 0, 0, 0], ["Bi", "2c", "1/3", "2/3", 0.25]], "relaxed_in": "r²SCAN+rVV10", "starting_structure": "a calculated one from the Alexandria database"}, "ground_state": {"method": "r²SCAN+rVV10", "program": "our DFT code", "energy_above_hull_meV_per_atom": 115, "magnetic_order": "none"}, "run_times": {"this_property": ["Our DFT code, r²SCAN+rVV10 single point with Bader charges (4 atoms, 2,700 k-points): 16 s on 4 vCPUs (AMD EPYC)."]}}